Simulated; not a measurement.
{"formula": "Ba2Rh3IrGe4", "space_group": "P-4m2", "property": "optical response and colour of a metal", "method": {"name": "r²SCAN", "program": "dft", "known_error": "In our tests on 21 metals, its reflectance near 633 nm missed the measured one by 4 percentage points in the median, but by 19 to 28 in copper, TiN and AuAl₂, and in an earlier test by 38 in VN."}, "notes": ["The spectrum is that of independent particles, without local fields or spin–orbit coupling. The free electrons' damping isn't calculated, but taken as 0.1 eV. The transitions between bands are smeared by 0.1 eV, and their lifetimes, which would smooth peaks and dips, are left out.", "A reflectance is a flat surface's at normal incidence, and the colour is that of its mirror reflection in daylight. They and ε are means over polarisations. The film is free-standing and has that mean ε, and the sunlight is AM1.5G. The sphere is far smaller than the wavelength, and a value for a range is a mean over photon energy. The dip is the lowest clear local minimum from 390 to 750 nm, and its place is only rough.", "The lowest plasmon is taken as the first energy at which ε₁ rises through zero with an ε₂ under 2, or under 5 if that zero is sharp. The strongest peak of energy loss can lie far higher. Over 8 eV ε₁ often grazes zero, so the plasmon can be many eV wide, and another zero could have counted. Its energy hasn't been tested against measurement."], "values": {"unscreened_plasma_energy_of_free_electrons_eV": 3.1, "least_unscreened_plasma_energy_over_polarisations_eV": 2.63, "polarisation_of_plasmon_and_onset": "along c", "lowest_plasmon_eV": 12.31, "interband_onset_eV": null, "reflectance_percent": {"450 nm": 42, "550 nm": 43, "633 nm": 50, "650 nm": 51}, "permittivity_at_633_nm": {"ε1": 0.64, "ε2": 14}, "dip_in_reflectance": {"wavelength_nm": 430, "reflectance_percent": 41}, "interband_ε2": {"0.5 eV": 25, "0.75 eV": 22, "1 eV": 19, "1.25 eV": 19, "1.5 eV": 22, "2 eV": 13, "3 eV": 12, "5 eV": 5.8}, "colour_CIELAB": {"L*": 72, "a*": 4, "b*": 2, "C*": 5}, "sunlight_absorbed_by_an_opaque_piece_percent": 50, "daylight_through_a_10_nm_film_percent": 32, "width_of_hyperbolic_range_eV": 0.0, "absorption_of_a_small_sphere_in_water_um2_per_um3": {"400 to 700 nm": 17, "700 to 1350 nm": 5.7}, "mean_interband_ε2_from_800_to_2500_nm": 21}, "structure": {"cell": {"a": 4.188, "c": 12.175}, "sites": [["Ba", "2g", 0, 0.5, 0.2508], ["Rh", "1a", 0, 0, 0], ["Rh", "1b", 0.5, 0.5, 0], ["Rh", "1c", 0.5, 0.5, 0.5], ["Ir", "1d", 0, 0, 0.5], ["Ge", "2g", 0, 0.5, 0.603], ["Ge", "2g", 0, 0.5, 0.8985]], "relaxed_in": "r²SCAN", "starting_structure": "a guess, made by putting other elements into another crystal's structure, and relaxing or resizing it with learned potentials"}, "ground_state": {"method": "r²SCAN", "program": "dft", "energy_above_hull_meV_per_atom": 0, "magnetic_order": "none"}, "notes_on_the_results": {"notes": ["The free electrons' plasma energy is 3.10 eV (2.6 across c and 3.9 along c). The plasmon is given for light polarised along c, where the crystal conducts best. That polarisation's ε₁ first rises through zero at 1.09 eV, but with an ε₂ of 16 that is too damped to count as a plasmon. The lowest zero that is sharp, or has little loss, is the plasmon at 12.31 eV.", "Up to 8 eV, the mean ε₂ of the transitions between bands has a local peak of 23 at 1.6 eV. For light polarised along c, the ε₂ of the transitions between bands is already over 1 at 0.3 eV, the lowest energy that is looked at, so no onset is given. A clear window, in which it stays under 1 just above the plasmon, is looked for only where the plasmon lies under 5 eV.", "At 633 nm, by axis, ε is 3.2 + 16i across c and −4.5 + 9.1i along c. Depending on the polarisation, it reflects 48% across c and 54% along c, a contrast of 6 points.", "The absorption of a small sphere of it in water has no strong, clear peak between 0.5 and 5 eV, but rises to 59 μm² per μm³ by 5 eV. The sphere's plasmon needs ε₁ near −3.5 and a small ε₂.", "From 3.12 eV to 4.88 eV, ε₁ is negative for one polarisation and positive for another, and that is the widest of several such stretches. But to count as hyperbolic it has to be larger in size than ε₂ in both, and no such range is 0.05 eV wide. Within that stretch it comes nearest at 3.92 eV, where ε is −3.0 + 7.4i across c and 3.6 + 5.9i along c."]}, "run_times": {"this_property": ["r²SCAN single point with independent-particle optics (10 atoms, 288 k-points, 165 bands, k·p interpolation between the k-points): 2.4 min on 4 vCPUs (AMD EPYC)."]}}